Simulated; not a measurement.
{"formula": "Rb2U2ZrSe6", "space_group": "C2/m", "property": "relaxed structure and formation energy", "method": {"name": "r²SCAN+rVV10", "program": "dft", "known_error": "On compounds of Pa to Cm in our tests, with or without rVV10, it missed over 50 measured formation enthalpies by 0.07 to 0.08 eV per atom and 147 volumes by 2.2% on average. Its competing phases and elements may have used any of our builds. Put on one zero, their energies agreed within 0.13 meV per atom in nine of ten, but about one magnetic run in fifty ended in another state."}, "notes": ["A learned potential took the relaxation's first steps, and DFT finished it. No distortion of lower symmetry was looked for, except any that an order of spins or orbitals brings, so the crystal may be unstable against one.", "The values with spin–orbit coupling rest on a further run, with no atom moved and the spins started along c. All the others leave it out. With Pa to Cm we haven't tested the coupling's effect on the formation energy against measurement, and it can differ much between functionals and between programs.", "The hull is built from a list of measured and predicted phases of these elements, in the same method. Most of those were relaxed by a learned potential and then loosely by DFT, which in a few left the potential's cell as it was.", "In our tests the cohesive energies of 22 transition metals missed by 0.4 eV per atom on average, and a compound carries its elements' errors in proportion.", "In our tests the cohesive energies of Th to Cm missed by up to 1 eV per atom.", "A label such as Se1 counts that element's sites, in the structure's order.", "The formation energy is relative to bcc Rb, α-U, ω-Zr (lower in r²SCAN+rVV10 than its usual form) and trigonal Se.", "Our list of phases has no other structure of this formula, so none was compared.", "A partly filled 5f shell has several states in r²SCAN, and a calculation can end in one that is up to 0.1 eV per atom above the lowest, with another gap and another ranking of the magnetic orders.", "The moments on uranium are the spins alone, without the orbital moment, which opposes the spin and is usually as large or larger. The real moments on uranium, and their order, may be quite different, or they may vanish.", "Uranium has no stable isotope, so this crystal is radioactive.", "r²SCAN+rVV10 can give a metal moments that are too large, or that the real one lacks, and can choose the wrong order."], "caution": "Some of these results are doubtful; see the notes after them.", "values": {"formation_energy_eV_per_atom": -1.61, "energy_above_hull_meV_per_atom": 9, "cohesive_energy_eV_per_atom": 4.87, "band_gap_eV": 0.0, "states_at_fermi_level_per_eV_per_atom": 0.1, "unenhanced_sommerfeld_coefficient_mJ_per_K2_per_mol_of_atoms": 0.23, "density_g_per_cm3": 5.67, "volume_Å3_per_atom": 32.27, "magnetic_order": "ferromagnetic", "kind_of_order_is_decided_in_this_method": false, "net_moment_μB_per_formula_unit": 6.0, "formation_energy_with_spin_orbit_eV_per_atom": -1.597, "band_gap_with_spin_orbit_eV": 0.0, "states_at_fermi_level_with_spin_orbit_per_eV_per_atom": 0.14, "dimensions_of_bonding": 3, "is_polar": false, "nearest_neighbours_Å": {"Zr–Se": 2.74, "U–Se": 2.91, "Rb–Se": 3.39}, "neighbours": {"Rb": "6 Se (2 at 3.39, 2 at 3.41 and 2 at 3.46 Å)", "U": "6 Se (4 at 2.91 and 2 at 2.92 Å) [USe₆ octahedron, angles 83 to 93°]", "Zr": "6 Se at 2.74 Å [ZrSe₆ octahedron]", "Se1": "1 Zr at 2.74 Å, 2 U at 2.91 Å and 2 Rb at 3.39 Å", "Se2": "1 Zr at 2.74 Å, 2 U at 2.91 and 2.92 Å and 2 Rb at 3.41 and 3.46 Å"}, "lowest_mixture_of_other_formulas": [{"formula": "Rb2U3Se6", "space_group": "C2/m", "share_of_atoms": 0.5, "formation_energy_eV_per_atom": -1.615, "structure_is_from": "Alexandria"}, {"formula": "RbZr2Se4", "space_group": "P2/m", "share_of_atoms": 0.318, "formation_energy_eV_per_atom": -1.625, "structure_is_by_analogy": true}, {"formula": "RbUSe2", "space_group": "R-3m", "share_of_atoms": 0.182, "formation_energy_eV_per_atom": -1.616, "structure_is_from": "Alexandria"}], "energy_above_that_mixture_meV_per_atom": 9}, "structure": {"cell": {"a": 7.153, "b": 12.271, "c": 8.446, "beta": 106.77}, "sites": [["Rb", "4g", 0, 0.1709, 0], ["U", "4h", 0, 0.3334, 0.5], ["Zr", "2c", 0, 0, 0.5], ["Se", "4i", 0.2469, 0, 0.3047], ["Se", "8j", 0.2257, 0.1568, 0.6963]], "relaxed_in": "r²SCAN+rVV10", "before_relaxation": {"source": "a calculated one from the Alexandria database", "space_group": "C2/m", "cell": {"a": 7.052, "b": 12.139, "c": 8.633, "beta": 105.93}, "sites": [["Rb", "4g", 0, 0.1683, 0], ["U", "4h", 0, 0.3333, 0.5], ["Zr", "2c", 0, 0, 0.5], ["Se", "4i", 0.2565, 0, 0.3068], ["Se", "8j", 0.2273, 0.1602, 0.6938]]}}, "notes_on_the_results": {"notes": ["The states at the Fermi level are averaged over about 0.1 eV. Its bands overlap so little that this average may be what gives it most of them, so they and the Sommerfeld coefficient are only rough.", "Through its 6 Se, U shares edges with 3 U and 3 Zr. Through its 6 Se, Zr shares edges with 6 U. That count leaves out Rb.", "The magnetic order is undecided, since an order that lay near or below parallel spins in rougher runs has no final run on this structure.", "It has no gap, as the valence and conduction bands overlap, by at least 0.08 eV. r²SCAN puts the filled 5f levels of uranium too high and the empty ones too low, which can close a gap, and then makes its magnetic order unreliable.", "With spin–orbit coupling it has no gap, as the valence and conduction bands, of both spins together, overlap by at least 0.20 eV. Without it there is none, as they overlap by at least 0.08 eV. The two overlaps come from different k-points, so a change in them needn't all be the coupling's.", "Its bands, in r²SCAN+rVV10, touch or overlap only slightly, and that functional can close a real gap."]}, "run_times": {"relaxation_and_ground_state": ["The learned potential PET-OMat, first guess at the structure, which DFT may not use (11 atoms): 6 s on 4 vCPUs (Intel Xeon).", "r²SCAN+rVV10 single point (11 atoms, 30 k-points, spin-polarised): 4.3 min on 4 vCPUs (Intel Xeon).", "r²SCAN+rVV10 single point, 14 runs (spin-polarised): from 19 s (11 atoms, 100 k-points, light settings) to 7.7 min (44 atoms, 25 k-points, light settings) on 16 vCPUs, summing to 25 min.", "r²SCAN+rVV10 relaxation, 3 runs (spin-polarised): from 2.4 min (11 atoms, 108 k-points, 6 steps) to 20 min (22 atoms, 64 k-points, 4 steps) on 16 vCPUs, summing to 33 min.", "r²SCAN+rVV10 single point, 9 runs: from 14 s (11 atoms, 100 k-points, light settings) to 4.3 min (22 atoms, 144 k-points, spin-polarised) on 16 vCPUs, summing to 15 min.", "r²SCAN+rVV10 single point with band energies, 2 runs (11 atoms, 280 k-points, spin-polarised): 94 s (bands at 370 k-points) and 2.0 min (bands at 16 k-points) on 16 vCPUs.", "r²SCAN+rVV10 single point with density of states (11 atoms, 48 k-points, 384-point k-mesh for the density of states, spin-polarised): 23 s on 16 vCPUs (AMD EPYC).", "r²SCAN+rVV10+SOC single point with density of states (11 atoms, 48 k-points, 384-point k-mesh for the density of states): 3.1 min on 16 vCPUs (Intel Xeon).", "r²SCAN+rVV10+SOC single point with band energies (11 atoms, 48 k-points, bands at 13 k-points): 2.4 min on 16 vCPUs (Intel Xeon).", "Together these used 22 vCPU-hours."]}}